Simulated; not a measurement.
{"formula": "BaZnOTe", "space_group": "P6_3mc", "property": "Seebeck coefficient against doping and temperature", "of": {"carriers": "holes"}, "method": {"name": "Boltzmann equation at a constant relaxation time, on HSE06's bands with spin–orbit coupling, as our own script fitted them to its levels and r²SCAN's", "program": "The DFT code and BoltzTraP2 26.3.1", "known_error": "In our only tests with gaps over 1 eV in r²SCAN, on three oxides and TiCoSb, whose gaps reach 2.2 eV, it fell short of all 14 measured coefficients, typically by a third. Our checks add no k-points between the lines that a note describes, so a value can occasionally be off by several times what they show, above all where many bands cross near an edge, as in a supercell."}, "notes": ["Each mass is that of one parabolic band with as many holes and the same conductivity or Seebeck coefficient.", "While one sign of carrier conducts, the coefficient depends on how the relaxation time changes with energy, and not on its length. The second set of values has scattering in proportion to the density of states, which in doped crystals missed measurements by more, nearly always falling short, and sometimes had the wrong sign.", "The highest power factor is sought among the dopings of 10¹⁷ to 10²¹ per cm³ that give the coefficient the carriers' own sign, and leave the Fermi level within 0.5 eV of the gap.", "Doping only moves the Fermi level in the static crystal's bands, which is crude at 10²¹ per cm³. Phonon drag and polarons are left out, and whether the crystal can be so doped or so heated isn't calculated.", "The remaining notes are on the crystal's structure and ground state.", "The gap in r²SCAN+rVV10 is typically 20 to 30% too narrow, by our tests.", "With spin–orbit coupling a gap in r²SCAN+rVV10 is usually too narrow, so it needn't be nearer the real one than the gap without."], "caution": "Some of these results are doubtful; see the notes after them.", "values": {"net_doping_per_cm3": [1e+18, 1e+19, 1e+20, 1e+21], "seebeck_coefficient_microvolt_per_K": {"300 K": [434, 242, 89, 20], "600 K": [527, 331, 148, 43], "900 K": [580, 382, 193, 69]}, "seebeck_coefficient_with_scattering_by_density_of_states_microvolt_per_K": {"300 K": [373, 184, 49, -3], "600 K": [467, 272, 99, 1], "900 K": [521, 324, 139, 12]}, "seebeck_coefficient_by_axis_microvolt_per_K": {"a": {"300 K": [434, 243, 90, 19], "600 K": [528, 331, 149, 42], "900 K": [580, 383, 193, 68]}, "c": {"300 K": [410, 216, 55, null], "600 K": [496, 300, 126, null], "900 K": [565, 369, 191, null]}}, "conductivity_over_relaxation_time_1e18_per_ohm_m_s": {"300 K": [0.076, 0.74, 6.3, 29], "600 K": [0.063, 0.62, 5.5, 29], "900 K": [0.053, 0.52, 4.8, 28]}, "conductivity_over_relaxation_time_by_axis_1e18_per_ohm_m_s": {"a": {"300 K": [0.11, 1.1, 9.3, 42], "600 K": [0.092, 0.91, 8.1, 42], "900 K": [0.078, 0.77, 7.1, 42]}, "c": {"300 K": [0.0053, 0.05, 0.3, null], "600 K": [0.0035, 0.033, 0.25, null], "900 K": [0.0026, 0.025, 0.22, null]}}, "fermi_level_below_the_valence_band_top_eV": {"300 K": [-0.06, 0.0, 0.1, 0.41], "600 K": [-0.19, -0.07, 0.08, 0.4], "900 K": [-0.34, -0.16, 0.04, 0.39]}, "conductivity_mass_in_electron_masses": {"300 K": [0.37, 0.38, 0.45, 0.98], "600 K": [0.45, 0.45, 0.51, 0.98], "900 K": [0.53, 0.54, 0.59, 1.0]}, "seebeck_mass_in_electron_masses": {"300 K": [0.63, 0.64, 0.68, 0.65], "600 K": [0.65, 0.65, 0.65, 0.72], "900 K": [0.65, 0.65, 0.65, 0.78]}, "highest_power_factor_over_relaxation_time_1e10_W_per_m_K2_s": {"300 K": 5.7, "600 K": 12, "900 K": 18}, "doping_at_that_power_factor_per_cm3": {"300 K": 4e+19, "600 K": 8e+19, "900 K": 1e+20}, "seebeck_coefficient_at_that_power_factor_microvolt_per_K": {"300 K": 138, "600 K": 162, "900 K": 167}, "gap_of_these_bands_eV": 2.78}, "structure": {"cell": {"a": 4.302, "c": 12.691}, "sites": [["Ba", "2b", "1/3", "2/3", 0], ["Zn", "2a", 0, 0, 0.2037], ["O", "2a", 0, 0, 0.0549], ["Te", "2b", "1/3", "2/3", 0.285]], "relaxed_in": "r²SCAN+rVV10", "starting_structure": "a calculated one, made by putting other elements into a structure from the Materials Project or the Crystallography Open Database and relaxing it with the learned potential PET-OMat"}, "ground_state": {"method": "r²SCAN+rVV10", "program": "dft", "energy_above_hull_meV_per_atom": 34, "magnetic_order": "none"}, "notes_on_the_results": {"notes": ["The bands are r²SCAN's, corrected by a fit to HSE06's own levels at 38 k-points. Near the edges the fit misses a point that is left out of it by about 1 meV, on average.", "The bands have a gap of 2.78 eV, against a gap of 2.35 eV in r²SCAN with spin–orbit coupling.", "The sums count the calculated bands' states within 1.2 eV of the band edges, with BoltzTraP2's limit on the Fermi function's argument (fd._FD_XMAX) set to 60. For the second set, our script finds the mean squared velocity at each energy in bins of 0.005 meV, on up to eight randomly shifted k-meshes.", "BoltzTraP2 interpolated the bands from 131 k-points that symmetry leaves distinct, and misses further points near the edges by about 1 meV. The crystal's lattice planes lie up to 12.7 Å apart, so each k-point near a band edge was put on a line of 12 across the zone, at right angles to those planes. As a check, the sums were repeated with lines of half as many, and with a Fourier series that is smoother from one line to the next, each time with other random shifts. That changes the given tables of Seebeck coefficients and conductivities by 5% or less, with a coefficient's size taken as at least 86 μV/K and at most 500. Any that it changes by over 5%, or doesn't give, is null, as is an axis's coefficient wherever its conductivity is. So is any mass or power factor that rests on one, or itself changes by over 10%, or whose best doping isn't settled.", "The values without an axis are for grains of all orientations side by side. It can conduct under 5% as well along c as it does at best, so the coefficient there is of little use."]}, "run_times": {"this_property": ["r²SCAN single point, 2 runs (8 atoms): 8 s (54 k-points) and 10 s (243 k-points) on 4 vCPUs (AMD EPYC).", "r²SCAN single point with band energies, 2 runs (8 atoms, 54 k-points): 7 s (bands at 3 k-points) and 13 s (bands at 48 k-points) on 4 vCPUs (AMD EPYC).", "r²SCAN+SOC single point with band energies, 2 runs (8 atoms, 54 k-points): 14 s (bands at 24 k-points) and 19 s (bands at 59 k-points) on 16 vCPUs (Intel Xeon).", "r²SCAN+SOC single point with band energies, 3 runs (8 atoms, 54 k-points): from 27 s (bands at 6 k-points) to 37 s (bands at 8 k-points) on 4 vCPUs (Intel Xeon), summing to 94 s.", "Gaussian-process model of a hybrid's correction to the bands, 3 runs: 1 to 2 s each on 4 vCPUs (AMD EPYC), summing to 4 s.", "HSE06+SOC single point with band energies, 2 runs (8 atoms, 32 k-points, light settings): 4.4 min (bands at 18 k-points) and 5.2 min (bands at 12 k-points) on 16 vCPUs (Intel Xeon).", "r²SCAN+SOC single point with band energies (8 atoms, 54 k-points, bands at 66 k-points): 53 s on 16 vCPUs (Intel Xeon).", "BoltzTraP2, band interpolation and Boltzmann transport, 3 runs (8 atoms, 14 bands): from 24 s to 46 s (both of those: 131 irreducible k-points) on 4 vCPUs (AMD EPYC), summing to 1.7 min.", "Together these used 3.2 vCPU-hours."]}}